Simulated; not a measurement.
{"formula": "CeH2Cl", "space_group": "P-3m1", "property": "magnetic ground state among collinear orders", "method": {"name": "r²SCAN+rVV10", "program": "dft", "known_error": "On compounds of Ce, Yb and the actinides in our tests, it told rightly whether a magnet has a net moment or is an antiferromagnet in 29 of 41, and gave moments to 30 of 43 that have no magnetic order. Its competing phases and elements may have used any of our builds. Put on one zero, their energies agreed within 0.13 meV per atom in nine of ten, but about one magnetic run in fifty ended in another state."}, "notes": ["The moments are spins alone, and a site's is that within a sphere whose radius is about 0.4 of its atom's shortest bond.", "r²SCAN leaves the 4f electron of trivalent Ce at the Fermi level, which can make an insulator a metal. A partly filled 4f shell has several states in r²SCAN, and a calculation can end in one that is up to 0.1 eV per atom above the lowest.", "Beside the open 4f shell of trivalent Ce, Eu or Yb, the gap in r²SCAN+rVV10 usually opens at the 4f levels, and was 4 to 8 times too narrow in our tests on five oxides.", "The moment on Ce is the spin alone, without the orbital moment, which opposes the spin and is usually larger."], "caution": "Some of these results are doubtful; see the notes after them.", "values": {"magnetic_order": "ferromagnetic", "kind_of_order_is_decided_in_this_method": false, "net_moment_μB_per_formula_unit": 1.0, "magnetisation_T": 0.18, "site_moments_μB": {"Ce": 0.91}, "list_of_orders_from_another_structure_or_filling": [{"order": "spins opposed in 2/3 of the Ce–Ce pairs at 3.92 Å, 2/3 at 5.68 Å and 2/3 at 6.88 Å", "energy_meV_per_magnetic_atom": -253}, {"order": "spins opposed in 2/3 of the Ce–Ce pairs at 3.92 Å, all at 5.68 Å and 1/3 at 6.88 Å", "energy_meV_per_magnetic_atom": -252}, {"order": "spins opposed in 2/3 of the Ce–Ce pairs at 3.92 Å, all at 5.68 Å and 2/3 at 6.88 Å", "energy_meV_per_magnetic_atom": -252}, {"order": "spins opposed in 2/3 of the Ce–Ce pairs at 3.92 Å, none at 5.68 Å and 2/3 at 6.88 Å", "energy_meV_per_magnetic_atom": -214}, {"order": "parallel spins", "energy_meV_per_magnetic_atom": 0}]}, "structure": {"cell": {"a": 3.927, "c": 9.92}, "sites": [["Ce", "2d", "1/3", "2/3", 0.1725], ["H", "2c", 0, 0, 0.1467], ["H", "2d", "1/3", "2/3", 0.9346], ["Cl", "2d", "1/3", "2/3", 0.6466]], "relaxed_in": "r²SCAN+rVV10", "starting_structure": "a guess, made by putting other elements into another crystal's structure, and relaxing or resizing it with learned potentials"}, "ground_state": {"method": "r²SCAN+rVV10", "program": "dft", "energy_above_hull_meV_per_atom": 0}, "notes_on_the_results": {"notes": ["By their coarse meshes of k-points, the list's energies can be several meV off.", "The runs in the list of orders had another structure, spin state or filling of the orbitals than the ground state, so their energies don't measure the coupling of its spins.", "The magnetic order is undecided, since the lowest states are too close to rank with confidence. One of them has opposed spins and no net moment, and the values are for another.", "This is the lowest state found from ten collinear starts. The list's distances and energies, per Ce, are from rougher runs with fewer k-points, on the structure to which parallel spins first relaxed. With the two compared states relaxed and with the full k-points, the best other state lies 0.7 meV per Ce higher. The gap depends on the order: in r²SCAN+rVV10 and on the same k-points, another state, with opposed spins and no net moment, has a gap that is 0.15 eV wider. The list leaves out further states, from −116 up. In the list, the state at 0 is a metal.", "Parallel spins gain 105 meV per Ce by a distortion that changes the crystal's symmetry, to which an opposed order led, and the comparison allows for that. Much of that gain may come from another filling of the f orbitals, and not from the atoms' moves.", "A distortion to a lower symmetry strains the crystal by up to 0.5% and shifts atoms by up to 0.02 Å, which is averaged out in the structure that is given.", "The list's differences are far larger than the final runs', so its states probably have other fillings of the orbitals, and those differences aren't couplings of the spins."]}}